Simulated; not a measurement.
{"step": "N2O* → NO* + N*", "face": "Cu(111)", "about": "Part of a network of reactions for the thermal atomic layer deposition of Cu on itself. The slab was cut from the crystal at rev-vdW-DF2's lattice (a = 3.608 Å), and is 6.2 Å thick, with its lowest 50% of atoms held. In rev-vdW-DF2's tests of this slab with Cl, CO and an adatom, a finer k-mesh than the energies' moved an energy of adsorption by up to 0.02 eV (1.4%), a wider cell (where the site was the same) by 0.03 eV (2.2%), and more held layers by 0.04 eV (3.0%), where the percentages are of those energies' mean size.", "method": "Plane-wave PAW DFT in our DFT code. rev-vdW-DF2 made the structures and vibrations, from starts that learned potentials proposed, and r²SCAN+rVV10, optB88-vdW and RPBE are single points on those structures. optB88-vdW is close kin to rev-vdW-DF2, so their agreement shows little, and RPBE has no dispersion, so it binds large fragments too weakly. A star marks what is adsorbed. Each fragment is alone in its cell on a clean face, where a film that grows is crowded and rough. Energies are electronic, with no zero-point energy unless they say so. The slab is Cu64, with its lowest 32 atoms held, in a cell of 0.90 nm² by 22.5 Å, with a dipole correction. Its k-mesh is 2×2 shifted for structures and 4×4 shifted for energies, which are extrapolated from a Gaussian smearing of 0.2 eV. Each energy had a search for lower electronic states. rev-vdW-DF2's also tested for a magnet, and the other methods have spin only where it found one. Wavenumbers are with the slab held still, so by the reduced mass the stretch of a bond to one of its atoms is too low, by up to about half where that atom is much the lighter. Reactants and products are each at their lowest found, and apart, from runs that aren't among those timed here. For a metal complex that any cycle doses, a whole silane, H2, O2, O3 and N2O, that is only among the forms in which it lands from the gas. Free molecules and solids were relaxed in rev-vdW-DF2 too, in cells and meshes of their own, and each method has one cutoff for them and the slab. Atoms count as bonded within 1.22 times the sum of their covalent radii plus 0.1 Å, and hollows of different stacking aren't told apart.", "search": "The learned potential PET-MAD began 18 scans and 40 guesses with the bonds half made, and refined the lowest, which it also tried at 24 other places. Another learned potential climbed from 32 copies of the lowest tops. DFT tried 3 of the lowest paths, and a lower one may exist. Moves between sites and conformers are taken to be faster than the step. One calculator jumped between all these structures, which is the likely cause of any warning on its trajectory's energy.", "known_errors": ["Against 15 barriers of small molecules on Ru, Rh, Ir and NiAl, derived from measurements (three are those of functionals that match molecular beams, one of them RPBE), the mean absolute error was 0.41 eV (46% of the mean size) in rev-vdW-DF2, 0.50 (55%) in r²SCAN+rVV10, 0.35 (39%) in optB88-vdW and 0.16 (18%) in RPBE. On average rev-vdW-DF2 put the 7 from the gas 0.56 eV (77%) too low, the 5 splittings on the surface 0.29 eV (31%) too low and the 3 recombinations 0.28 eV (22%) too high. In rev-vdW-DF2, 29 differences between them of over 0.2 eV (0.87 on average) were 58% off, and 86% had the right sign. So rev-vdW-DF2 missed our pass mark (0.2 eV and 25%, with differences under 50% off and 85% right in sign). RPBE met it. Trends between faces are barely tested. No measured case had a halogen, a precursor or a large ligand, or was on Mo or a silicide.", "A random 162 steps were searched again on PET-MAD alone, about three times as hard and from another seed. In rev-vdW-DF2 its top was over 0.1 eV lower (about 14% of a typical barrier) in 24, and that much higher in 11. Only 10 of the lower ones were converged saddles that lead to the products, and those were at most 0.5 eV lower.", "As a test of the program alone, VASP made r²SCAN+rVV10 single points on the same structures for 1099 steps of smaller fragments without spin. Its barriers differed from our DFT code's by a mean 0.004 eV (0.6% of their mean size), and by at most 0.03."], "outcome": "The top is a saddle that was converged on DFT's forces, with a negative curvature along its mode. DFT relaxations from its two sides gave the structures before and after it. Those could stop at 0.05 eV/Å, so either may be a shelf and no true minimum.", "top_above_the_reactants_eV": {"rev-vdW-DF2": 1.39, "r²SCAN+rVV10": 1.24, "optB88-vdW": 1.41, "RPBE": 1.96, "range": "0.72 eV, 48% of their mean size (0.17 eV without RPBE)"}, "top_above_the_free_molecule_eV": {"rev-vdW-DF2": 1.24, "r²SCAN+rVV10": 1.02, "optB88-vdW": 1.2, "RPBE": 2.06, "range": "1.04 eV, 75% of their mean size (0.22 eV without RPBE)", "signs": "agree"}, "reaction_energy_eV": {"rev-vdW-DF2": 0.86, "r²SCAN+rVV10": 0.58, "optB88-vdW": 0.89, "RPBE": 1.51, "range": "0.93 eV, 97% of their mean size (0.31 eV without RPBE)", "signs": "agree"}, "rates": {"about": "By transition-state theory, at kT/h over the highest in free energy of the top and the two sides, with no tunnelling, diffusion or count of equivalent paths. Where two fragments meet, a constant is per site, and is to be multiplied by both coverages. The adsorbate's atoms vibrate harmonically on a rigid slab, with imaginary modes and those under 50 cm⁻¹ raised to that, which understates the entropy of what is loosely bound.", "°C": [200, 300, 400], "forward": {"rev-vdW-DF2_zero_point_change_to_the_top_eV": -0.07, "rev-vdW-DF2_prefactor_over_the_top_at_300_°C_per_s": "5.6e+10", "log10_rate_constant_per_s": {"rev-vdW-DF2": [-3.2, -0.8, 0.9], "r²SCAN+rVV10": [-1.7, 0.4, 2.0], "optB88-vdW": [-3.4, -1.0, 0.8], "RPBE": [-9.3, -5.8, -3.4], "range": [7.6, 6.2, 5.4], "range_without_RPBE": [1.7, 1.4, 1.2]}}, "backward": {"rev-vdW-DF2_zero_point_change_to_the_top_eV": -0.01, "rev-vdW-DF2_prefactor_over_the_top_at_300_°C_per_s": "1.4e+13", "log10_rate_constant_per_s": {"rev-vdW-DF2": [7.6, 8.6, 9.3], "r²SCAN+rVV10": [6.1, 7.4, 8.3], "optB88-vdW": [7.8, 8.8, 9.4], "RPBE": [8.4, 9.3, 9.9], "range": [2.3, 1.9, 1.6], "range_without_RPBE": [1.7, 1.4, 1.1]}}, "from_the_gas": {"about": "Of an ideal gas that is trapped at every collision, and then either leaves or takes this step, on 15 sites a nm².", "collisions_per_site_and_s_at_10_Pa": [12000.0, 11000.0, 10000.0], "log10_chance_per_collision": {"rev-vdW-DF2": [-16.1, -13.7, -12.1], "r²SCAN+rVV10": [-13.8, -11.9, -10.5], "optB88-vdW": [-15.7, -13.5, -11.8], "RPBE": [-24.8, -20.9, -18.2], "range": [11.0, 9.0, 7.7], "range_without_RPBE": [2.3, 1.8, 1.6]}}}, "in_rev-vdW-DF2": {"apart": {"N2O*": "no bond to the slab", "N*": "N to 3 Cu", "NO*": "N to 3 Cu"}, "along_the_path": {"before": {"eV_against_the_top_on_the_structures_mesh": -0.76, "parting_N1–N2_Å": 1.29, "bonded": "N to 2 Cu; N to 1 Cu"}, "top": {"eV_against_the_top_on_the_structures_mesh": 0.0, "parting_N1–N2_Å": 2.27, "bonded": "N to 3 Cu; N to 1 Cu"}, "after": {"eV_against_the_top_on_the_structures_mesh": -0.06, "parting_N1–N2_Å": 3.17, "bonded": "N to 3 Cu; N to 1 Cu"}}, "at_the_top": {"bonds_to_the_slab_Å": {"N1–Cu(s)": [1.85, 1.85, 1.87], "N2–Cu(s)": [1.93]}, "own_bonds_Å": {"N2–O3": 1.16}, "bader_charge_e": -1.0, "bader_charges_e": {"N1": -0.87, "N2": 0.21, "O3": -0.34}, "work_function_eV": {"clean": 5.02, "with_it": 5.07}, "d_band_centre_of_the_bonded_atoms_when_clean_eV": -2.44, "largest_move_of_a_slab_atom_Å": 0.17, "wavenumbers_cm-1": "49i 26 194 226 270 369 451 466 1713", "structure_Å": "N1 0.00 0.00 1.07; N2 1.87 -1.00 1.88; O3 2.07 -0.96 3.03; Cu(s) -0.17 -1.52 0.02; Cu(s) -1.41 0.82 0.16; Cu(s) 1.23 0.91 0.03; Cu(s) 2.51 -1.44 0.12"}}, "run_times": ["a search for a fragment's poses with the learned potential PET-MAD (67 atoms): 764 s on 16 vCPUs (Intel Xeon).", "a search for a step's saddles with the learned potential PET-MAD (67 atoms): 2,038 s on 16 vCPUs (Intel Xeon).", "rev-vdW-DF2 search for a saddle and its ends in our DFT code, with the learned potential PET-MAD choosing the steps, 2 runs (67 atoms): 681 to 974 s each on 16 vCPUs (Intel Xeon).", "rev-vdW-DF2 relaxation of a slab in our DFT code (64 atoms): 33 s on 16 vCPUs (AMD EPYC).", "rev-vdW-DF2 single point on a slab in our DFT code, with a search for lower electronic states, 3 runs (64 to 67 atoms): 61 to 556 s each on 16 vCPUs (AMD EPYC, Intel Xeon).", "r²SCAN+rVV10 single point on a slab in our DFT code, with a search for lower electronic states, 2 runs (64 to 67 atoms): 156 to 437 s each on 16 vCPUs (AMD EPYC, Intel Xeon).", "optB88-vdW single point on a slab in our DFT code, with a search for lower electronic states, 2 runs (64 to 67 atoms): 51 to 98 s each on 16 vCPUs (AMD EPYC, Intel Xeon).", "RPBE single point on a slab in our DFT code, with a search for lower electronic states, 2 runs (64 to 67 atoms): 42 to 44 s each on 16 vCPUs (AMD EPYC).", "searches for saddles and their ends with a learned potential, and not DFT (67 atoms): 32 s on one shared H100.", "rev-vdW-DF2 force constants of an adsorbate by finite differences in our DFT code (67 atoms): 186 s on 16 vCPUs (AMD EPYC)."]}